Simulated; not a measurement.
{"formula": "Sc5IrGa4", "space_group": "P4/mmm", "property": "relaxed structure and formation energy", "method": {"name": "r²SCAN", "program": "dft", "known_error": "On alloys and other crystals with few anions or none in our tests, it missed measured formation enthalpies by 0.05 eV per atom and volumes by 1.5% on average. Its competing phases and elements may have used any of our builds. Put on one zero, their energies agreed within 0.13 meV per atom in nine of ten, but about one magnetic run in fifty ended in another state."}, "notes": ["A learned potential took the relaxation's first steps, and DFT finished it. No distortion of lower symmetry was looked for, except any that an order of spins or orbitals brings, so the crystal may be unstable against one.", "The values with spin–orbit coupling rest on a further run, with no atom moved. All the others leave it out.", "The hull is built from a list of measured and predicted phases of these elements, in the same method. Most of those were relaxed by a learned potential and then loosely by DFT, which in a few left the potential's cell as it was.", "In our tests the cohesive energies of 22 transition metals missed by 0.4 eV per atom on average, and a compound carries its elements' errors in proportion.", "The states at the Fermi level are averaged over about 0.1 eV.", "A label such as Sc1 counts that element's sites, in the structure's order.", "The formation energy is relative to hcp Sc (ferromagnetic in r²SCAN, unlike the real metal; the moments lower that metal by about 40 meV per Sc atom), fcc Ir and α-Ga.", "Our list of phases has no other structure of this formula, so none was compared."], "structure": {"cell": {"a": 3.31, "c": 16.63}, "sites": [["Sc", "1a", 0, 0, 0], ["Sc", "2g", 0, 0, 0.2051], ["Sc", "2g", 0, 0, 0.4075], ["Ir", "1d", 0.5, 0.5, 0.5], ["Ga", "2h", 0.5, 0.5, 0.1026], ["Ga", "2h", 0.5, 0.5, 0.3065]], "relaxed_in": "r²SCAN", "before_relaxation": {"source": "a calculated one from the Alexandria database", "space_group": "P4/mmm", "cell": {"a": 3.339, "c": 16.624}, "sites": [["Sc", "1a", 0, 0, 0], ["Sc", "2g", 0, 0, 0.2051], ["Sc", "2g", 0, 0, 0.4084], ["Ir", "1d", 0.5, 0.5, 0.5], ["Ga", "2h", 0.5, 0.5, 0.1025], ["Ga", "2h", 0.5, 0.5, 0.3067]]}}, "values": {"formation_energy_eV_per_atom": -0.737, "energy_above_hull_meV_per_atom": 34, "cohesive_energy_eV_per_atom": 4.6, "band_gap_eV": 0.0, "states_at_fermi_level_per_eV_per_atom": 0.44, "unenhanced_sommerfeld_coefficient_mJ_per_K2_per_mol_of_atoms": 1.04, "density_g_per_cm3": 6.34, "volume_Å3_per_atom": 18.21, "magnetic_order": "none", "formation_energy_with_spin_orbit_eV_per_atom": -0.733, "band_gap_with_spin_orbit_eV": 0.0, "states_at_fermi_level_with_spin_orbit_per_eV_per_atom": 0.45, "dimensions_of_bonding": 3, "is_polar": false, "nearest_neighbours_Å": {"Sc–Ir": 2.8, "Sc–Ga": 2.88}, "neighbours": {"Sc1": "8 Ga at 2.90 Å and 6 Sc (4 at 3.31 and 2 at 3.41 Å)", "Sc2": "8 Ga (4 at 2.88 and 4 at 2.89 Å) and 6 Sc (4 at 3.31, 1 at 3.37 and 1 at 3.41 Å)", "Sc3": "4 Ir at 2.80 Å, 4 Ga at 2.88 Å and 6 Sc (1 at 3.08, 4 at 3.31 and 1 at 3.37 Å)", "Ir": "8 Sc at 2.80 Å and 2 Ga at 3.22 Å", "Ga1": "8 Sc (4 at 2.89 and 4 at 2.90 Å) and 6 Ga (4 at 3.31, 1 at 3.39 and 1 at 3.41 Å)", "Ga2": "8 Sc at 2.88 Å, 1 Ir at 3.22 Å and 5 Ga (4 at 3.31 and 1 at 3.39 Å)"}, "shortest_distances_of_other_pairs_Å": {"Ir–Ir": 3.31}, "lowest_mixture_of_other_formulas": [{"formula": "ScGa", "space_group": "Cmcm", "share_of_atoms": 0.8, "formation_energy_eV_per_atom": -0.683, "structure_is_from": "the Materials Project"}, {"formula": "ScIr", "space_group": "Pm-3m", "share_of_atoms": 0.2, "formation_energy_eV_per_atom": -1.122, "structure_is_from": "the Materials Project"}], "energy_above_that_mixture_meV_per_atom": 34}, "notes_on_the_results": {"notes": ["The relaxed crystal is itself among the listed phases, one from Alexandria.", "No lower state came from starting with parallel or opposed spins. The first, coarse run had moments, which died in the relaxation."]}, "run_times": {"relaxation_and_ground_state": ["The learned potential PET-MAD, first guess at the structure, which DFT may not use (10 atoms): 10 s on 4 vCPUs (Intel Xeon).", "r²SCAN single point, 6 runs (10 atoms): from 11 s (256 k-points, light settings) to 19 s (484 k-points) on 4 vCPUs (AMD EPYC), summing to 99 s.", "r²SCAN single point, 4 runs (20 atoms, 128 k-points, spin-polarised, light settings): 14 to 20 s each on 16 vCPUs (AMD EPYC), summing to 62 s.", "r²SCAN relaxation, 2 runs (10 atoms, 256 k-points, spin-polarised): 19 s (7 steps) and 28 s (8 steps) on 16 vCPUs (AMD EPYC).", "r²SCAN single point with band energies (10 atoms, 288 k-points, bands at 141 k-points): 10 s on 16 vCPUs (AMD EPYC).", "r²SCAN single point with density of states (10 atoms, 98 k-points, 784-point k-mesh for the density of states): 13 s on 4 vCPUs (AMD EPYC).", "r²SCAN+SOC single point with density of states (10 atoms, 98 k-points, 784-point k-mesh for the density of states): 21 s on 16 vCPUs (AMD EPYC).", "Together these used 45 vCPU-minutes."]}}